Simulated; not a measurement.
{"formula": "BiSbTe3", "space_group": "P2/m", "property": "point defect", "of": {"defect": "Bi on Sb's site"}, "method": {"name": "r²SCAN+rVV10 supercell at one k-point, searched from several starting structures in PBEsol, corrected for its size, and set against HSE06's band edges, with the energies of the states that are stable or nearly so from a larger supercell of 100 atoms", "program": "VASP 6.6.1, with our DFT code for the band edges and the permittivity, and pydefect 0.10.1 for the correction", "known_error": "This sort of defect wasn't checked systematically, but donors' levels deeper than 0.1 eV were 0.4 eV from measured ones on average, and anion vacancies' 0.6 eV; formation energies were 0.5 eV off for Schottky and Frenkel pairs, nearly all in halides, and a like calculation of neutral oxygen vacancies was 0.8 eV off; those tests had no larger supercell."}, "notes": ["An electron that might trap itself beside it wasn't sought. Only the nearest neighbours are listed, so longer bonds may be left out.", "The remaining notes are on the crystal's structure and ground state.", "The ground state's two gaps alone don't show whether spin–orbit coupling has inverted the bands.", "Without spin–orbit coupling, the gap in r²SCAN+rVV10 of a compound of Pb, Bi or Po can be far wider than the real one, as it is in PbTe and Bi₂Te₃.", "With spin–orbit coupling a gap in r²SCAN+rVV10 is usually too narrow, unless the bands are inverted, so it needn't be nearer the real one than the gap without."], "caution": "Some of these results are doubtful; see the notes after them.", "values": {"host_band_gap_eV": 0.63, "stable_charges": [0], "transition_levels": [], "formation_energy_with_fermi_level_at_valence_band_top_eV": {"+2": 0.97, "0": -0.02}, "formation_energy_with_fermi_level_in_mid_gap_eV": -0.02, "growth_for_these_energies": {"favours_the_defect": "most", "chemical_potentials_from_elements_at_0_K_eV": {"Bi": -0.67, "Sb": -0.33}, "in_equilibrium_with": ["solid Bi₂Te₃ from the Materials Project"]}}, "structure": {"cell": {"a": 7.521, "b": 4.338, "c": 10.715, "beta": 103.49}, "sites": [["Bi", "2m", 0.3964, 0, 0.1946], ["Sb", "2n", 0.1015, 0.5, 0.8087], ["Te", "1a", 0, 0, 0], ["Te", "1e", 0.5, 0.5, 0], ["Te", "2m", 0.207, 0, 0.6467], ["Te", "2n", 0.2762, 0.5, 0.3593]], "relaxed_in": "r²SCAN+rVV10", "starting_structure": "an ordered model of a disordered alloy, made by putting other elements into a structure from the Materials Project or the Crystallography Open Database and relaxing it with the learned potential PET-OMat"}, "ground_state": {"method": "r²SCAN+rVV10", "program": "our DFT code", "energy_above_hull_meV_per_atom": 0, "magnetic_order": "none"}, "notes_on_the_results": {"notes": ["Charges from +2 to −2 were calculated, in a supercell of 50 atoms whose images lie 11.5 Å apart. There, at one mean-value k-point, away from Γ, VASP relaxed 32 defect structures with PBEsol, and then, with r²SCAN+rVV10, the best at each charge that the defect held. A relaxation stops, often at its first step in the second functional, once it is predicted to gain under 4 meV more in the first or 8 meV in the second, and that gain is counted. One that runs out of steps may have up to 50 meV left. The size correction (after Kumagai and Oba) uses a static permittivity of 23 to 154 by axis, from our DFT code's perturbation theory with r²SCAN. That functional gives this crystal a direct gap of only 0.49 eV, so the permittivity is a rough one, from a coarse k-mesh that avoids the points of high symmetry.", "Aligned by the mean electrostatic potential, HSE06's valence-band top lies 0.14 eV below r²SCAN+rVV10's, and its conduction-band bottom 0.04 eV above r²SCAN+rVV10's, whose gap is 0.46 eV with the supercell's settings. These values leave out spin–orbit coupling, which narrows the ground state's gap by 0.37 eV. Unless it is said below, a deep level stays put while those edges move, so its depth changes by that edge's shift.", "With r²SCAN+rVV10, VASP also relaxed the states that are stable or nearly so in a larger supercell, of 100 atoms whose images lie 15.1 Å apart, and corrected them likewise. That changed their energies by 0.00 eV at 0. The results include those changes, while the structures and any other state's energy are the first cell's. Counting from the valence-band top, the first cell alone gave no level in the gap.", "The defect is neutral at every Fermi level, with no level in the gap. No positive state was found to be stable in the gap (though the crossing (+2/0) lies only 0.50 eV inside the valence band).", "At a charge of 0, it has 6 Te at 3.06 to 3.26 Å, where Sb had 6 Te at 2.99 to 3.21 Å.", "When neutral it costs about nothing, so it mixes freely with the host."]}, "run_times": {"this_property": ["Our DFT code, r²SCAN single point, 2 runs (10 atoms): 9 s (30 k-points) and 19 s (120 k-points) on 4 vCPUs (AMD EPYC).", "Our DFT code, r²SCAN single point with band energies (10 atoms, 72 k-points, bands at 124 k-points): 15 s on 16 vCPUs (AMD EPYC).", "Our DFT code, r²SCAN single point with band energies, 3 runs (10 atoms): from 14 s (70 k-points, bands at 4 k-points) to 20 s (72 k-points, bands at 33 k-points) on 4 vCPUs (AMD EPYC), summing to 49 s.", "Our DFT code, HSE06 single point with band energies (10 atoms, 50 k-points, bands at 7 k-points): 4.8 min on 16 vCPUs (AMD EPYC).", "Our DFT code, r²SCAN DFPT permittivity and Born charges with their ground state (10 atoms, 30 k-points): 2.0 min on 16 vCPUs (AMD EPYC).", "Our DFT code, r²SCAN DFPT Γ-point phonons with their ground state (10 atoms, 30 k-points): 6.3 min on 16 vCPUs (AMD EPYC).", "pydefect, finite-size charge corrections, 31 runs: 2 to 3 s each on 4 vCPUs (Intel Xeon), summing to 74 s.", "Its runs, timed or not, include those on the perfect crystal, and any on an element, but not those behind its hull of competing phases."]}}